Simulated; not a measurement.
{"formula": "Y6Si2C", "space_group": "P2_1/c", "property": "plasma frequency and Fermi velocity", "method": {"name": "r²SCAN", "program": "The DFT code and BoltzTraP2 26.3.1", "known_error": "In our tests on 28 metals, its plasma frequencies missed the measured ones by 13% in the median and were mostly too high, most of all in the magnets Fe and FeSn, at 1.7 and 2.6 times the measured."}, "notes": ["BoltzTraP2 interpolated the bands from 982 irreducible k-points. The sums over the Fermi surface are at 300 K, without spin–orbit coupling. The plasma frequency is Drude's, unscreened. All electrons are taken to have one mean free path λ, which isn't calculated. Correlations that make electrons heavier are left out.", "These are the figures of the magnetic order that is given, and can change much with that order.", "The remaining notes are on the crystal's structure and ground state.", "r²SCAN can give a metal moments that are too large, or that the real one lacks, and can choose the wrong order."], "caution": "The crystal's structure or ground state is in some doubt; see the notes after the results.", "values": {"plasma_frequency_eV": 1.36, "rms_fermi_velocity_1e5_m_per_s": 1.62, "resistivity_times_mean_free_path_1e-16_ohm_m2": 51.3, "lowest_plasma_frequency_eV": 1.16, "highest_plasma_frequency_eV": 1.51, "resistivity_times_mean_free_path_along_best_axis_1e-16_ohm_m2": 45.3, "resistivity_times_mean_free_path_along_worst_axis_1e-16_ohm_m2": 65.0, "spin_polarisation_of_current_percent": 43}, "structure": {"cell": {"a": 6.331, "b": 7.518, "c": 11.256, "beta": 122.52}, "sites": [["Y", "4e", 0.1241, 0.0334, 0.246], ["Y", "4e", 0.2032, 0.6965, 0.0545], ["Y", "4e", 0.3761, 0.1671, 0.0554], ["Si", "4e", 0.3108, 0.1115, 0.7505], ["C", "2a", 0, 0, 0]], "relaxed_in": "r²SCAN", "starting_structure": "a calculated one from the Alexandria database"}, "ground_state": {"method": "r²SCAN", "program": "dft", "energy_above_hull_meV_per_atom": 16, "magnetic_order": "ferromagnetic", "kind_of_order_is_decided_in_this_method": false}, "notes_on_the_results": {"notes": ["The plasma frequency is 1.51 eV along b, 1.40 at 27° from the normal to the bc plane and 1.16 at 6° from [10−1], with a root mean square of 1.36.", "The resistivity times λ is 45.3 × 10⁻¹⁶ Ω m² along b, 47.5 at 23° from the normal to the bc plane and 65.0 at 3° from [10−1], with a harmonic mean of 51.3.", "The mean plasma frequency is 1.15 eV for the majority spin and 0.73 eV for the minority spin, which add in squares. In these sums the two spins have 0.22 and 0.46 states per eV and atom, with root-mean-square velocities of 2.43 and 1.05 × 10⁵ m/s. With one relaxation time, the current's spin polarisation is 43%, in favour of the majority spin.", "The remaining notes are on the crystal's structure and ground state.", "The magnetic order is undecided, since a rougher run with opposed spins, which are slight within the atomic spheres, ended near or below parallel spins and wasn't followed up."]}, "run_times": {"this_property": ["r²SCAN single point with band energies, 8 runs (18 atoms, 192 k-points, spin-polarised): from 46 s (bands at 54 k-points) to 2.0 min (bands at 491 k-points) on 16 vCPUs, summing to 11 min.", "BoltzTraP2, band interpolation and Boltzmann transport, 4 runs (18 atoms): from 4 s (17 bands, 54 irreducible k-points) to 12 s (18 bands, 982 irreducible k-points) on 4 vCPUs (AMD EPYC), summing to 26 s.", "Together these used 3.0 vCPU-hours."]}}